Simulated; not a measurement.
{"formula": "K2BiMoO4(PO4)", "space_group": "Ibca", "property": "elastic stiffness", "method": {"name": "r²SCAN, from the stresses under strains of about 1% with the atoms relaxed, at 0 K", "program": "dft", "known_error": "In our tests of r²SCAN on semiconductors and insulators without moments, the bulk modulus was typically 6% from the measured one (167 crystals), and the shear modulus 4%, mostly too high (57)."}, "notes": ["The constants are the independent ones, in Voigt's notation, with x along a and y in the plane of a and b.", "The first three moduli are a polycrystal's, as Hill's means of Reuss's and Voigt's bounds, and they give the sound speeds and the Debye temperature. The hydrostatic bulk modulus is a single crystal's, in the limit of zero pressure. The minimum conductivity is Cahill's estimate of what vibrations alone would carry in the same solid fully disordered, at high temperature, and isn't the crystal's.", "An elastically stable crystal can still have unstable vibrations.", "The values leave out spin–orbit coupling.", "The remaining notes are on the crystal's structure and ground state.", "With spin–orbit coupling a gap in r²SCAN is usually too narrow, so it needn't be nearer the real one than the gap without."], "caution": "Some of these results are doubtful; see the notes after them.", "values": {"bulk_modulus_GPa": 53.1, "shear_modulus_GPa": 19.3, "young_modulus_GPa": 51.8, "poisson_ratio": 0.34, "elastically_stable": true, "elastic_constants_GPa": {"C11": 109, "C12": 38.0, "C13": 22.5, "C22": 117, "C23": 26.4, "C33": 86.2, "C44": 14.8, "C55": 6.6, "C66": 20.0}, "density_g_per_cm3": 4.15, "hydrostatic_bulk_modulus_GPa": 52.3, "bulk_modulus_bounds_GPa": [52.3, 53.9], "shear_modulus_bounds_GPa": [15.4, 23.3], "universal_anisotropy_index": 2.6, "bulk_over_shear_modulus": 2.74, "young_moduli_along_x_y_z_GPa": [94.0, 99.1, 78.2], "linear_compressibilities_along_x_y_z_per_TPa": [5.75, 4.75, 8.65], "longitudinal_sound_speed_km_per_s": 4.36, "transverse_sound_speed_km_per_s": 2.16, "mean_sound_speed_km_per_s": 2.42, "debye_temperature_K": 282, "minimum_lattice_thermal_conductivity_W_per_m_K": 0.74}, "structure": {"cell": {"a": 7.055, "b": 12.471, "c": 19.731}, "sites": [["K", "16f", 0.0329, 0.08, 0.1553], ["Bi", "8d", 0.25, 0.3292, 0], ["Mo", "8e", 0, 0.25, 0.3317], ["P", "8d", 0.25, 0.0724, 0], ["O", "16f", 0.0582, 0.1384, 0.7818], ["O", "16f", 0.0811, 0.15, 0.0114], ["O", "16f", 0.2032, 0.2188, 0.3825], ["O", "16f", 0.2227, 0.0005, 0.5619]], "relaxed_in": "r²SCAN", "starting_structure": "a calculated one from the Materials Project"}, "ground_state": {"method": "r²SCAN", "program": "dft", "energy_above_hull_meV_per_atom": 0, "magnetic_order": "none"}, "notes_on_the_results": {"notes": ["The crystal is so anisotropic that its polycrystal's shear modulus, and what follows from that, is only a rough guide.", "The remaining notes are on the crystal's structure and ground state.", "The ground state's band edges weren't searched for again with spin–orbit coupling, so its gap with that may be too wide.", "Without spin–orbit coupling, a wide gap in r²SCAN of an oxide of Bi is typically within about 10% of the measured edge of absorption."]}, "run_times": {"this_property": ["r²SCAN relaxation in a fixed cell for the elastic constants, 7 runs (52 atoms, 24 k-points): from 41 s (9 steps) to 1.8 min (7 steps) on 16 vCPUs, summing to 8.3 min."]}}